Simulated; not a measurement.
{"formula": "Mg2Cu", "space_group": "Fddd", "property": "relaxed structure and ground state", "method": {"name": "PBE+D3", "program": "dft", "in_general": "The crystal is relaxed with density functional theory in a plane-wave PAW code, using PBE+D3, with spin. That is PBE, a GGA functional, with the D3(BJ) correction for dispersion forces. DFT starts from a learned potential's guess (PET-MAD or PET-OMat) where that lies near the starting structure, and from the starting structure too where the guess goes far. A few collinear magnetic orders are tried wherever a moment survives, and the relaxation keeps the starting symmetry unless such an order lowers it. All this is at 0 K, for perfectly ordered crystals, without zero-point energy, spin–orbit coupling or a Hubbard U."}, "values": {"volume_Å3_per_atom": 17.18, "density_g_per_cm3": 3.61, "formation_energy_eV_per_atom": -0.095, "band_gap_eV": 0.0, "magnetic_order": "none"}, "structure": {"origin_choice": 2, "cell": {"a": 5.169, "b": 8.859, "c": 18.007}, "sites": [["Mg", "16f", 0.125, 0.2917, 0.125], ["Mg", "16g", 0.125, 0.125, 0.5423], ["Cu", "16g", 0.125, 0.125, 0.2514]], "relaxed_in": "PBE+D3", "starting_structure": "a measured one from the Crystallography Open Database", "before_relaxation": {"space_group": "Fddd", "origin_choice": 2, "cell": {"a": 5.284, "b": 9.07, "c": 18.25}, "sites": [["Mg", "16f", 0.125, 0.286, 0.125], ["Mg", "16g", 0.125, 0.125, 0.536], ["Cu", "16g", 0.125, 0.125, 0.253]]}}, "measured": ["Measured at an unlisted temperature: a = 5.284 Å, b = 9.070 Å and c = 18.250 Å (Zeitschrift für Metallkunde 42, 321, 1951; COD 1525235). The relaxed volume is 5.7% smaller. In the measured cell, the relaxed fractional coordinates put every atom within 0.12 Å of its measured place."], "notes_on_the_results": {"notes": ["Relaxed Mg₂Cu: space group Fddd, 12 atoms in the primitive cell, 17.18 Å³ per atom, 3.61 g/cm³", "Neighbours: Mg1 has 4 Cu (2 at 2.68 and 2 at 2.71 Å) and 11 Mg at 2.95 to 3.36 Å. Mg2 has 4 Cu (2 at 2.67 and 2 at 2.70 Å) and 11 Mg at 2.98 to 3.36 Å. Cu has 2 Cu at 2.56 Å and 8 Mg at 2.67 to 2.71 Å.", "Formation energy: −0.095 eV per atom, from hcp Mg (space group P6_3/mmc) and fcc Cu (space group Fm-3m).", "Magnetism: no moments. No lower state came from starting with parallel spins.", "Band gap (PBE+D3): none, so it is a metal. Its electrons could fill whole bands, but these overlap the next by at least 1.43 eV. The density of states at the Fermi level, averaged over about 0.1 eV, is 0.29 per eV per atom."]}, "run_times": {"this_calculation": ["PBE+D3 single point, 5 runs (12 atoms): from 9 s (48 k-points, spin-polarised) to 38 s (448 k-points) on 4 vCPUs, summing to 2.0 min.", "PBE+D3 relaxation, 2 runs (12 atoms): 8 s (192 k-points, 5 steps) and 26 s (448 k-points, 4 steps) on 16 vCPUs.", "PBE+D3 single point with band energies (12 atoms, 256 k-points, bands at 184 k-points): 16 s on 16 vCPUs (Intel Xeon).", "s-dftd3, D3 dispersion energies at several volumes (12 atoms): 1 s on 4 vCPUs (AMD EPYC).", "Together these used 21 vCPU-minutes."]}}